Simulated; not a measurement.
{"formula": "CrPd3Pt12", "space_group": "P4/mmm", "property": "orbital make-up of the electronic states", "method": {"name": "r²SCAN, with Löwdin's projections of the states", "program": "our DFT code", "known_error": "In our tests on 61 crystals, our DFT code and VASP agreed within 0.05 eV on a centre and 1 point on a share nine times in ten, but another choice of orbitals often changes a share by 10 to 60% of itself, and typically moves a centre by 0.1 eV, or by 0.3 for an early metal's d and 0.7 for a metal's p."}, "notes": ["Our DFT code projects the states on free atoms' orbitals, made orthogonal by Löwdin's method, and our own script averages over energy, so counts and shares are approximate.", "A shell's centre is the mean energy of the middle 80% of its filled states, over all its element's atoms, and its marks are the means around their 10% and 90% points. Its count includes its share of the bonds, so a formally empty shell has one too.", "Energies are from the Fermi level, and states are counted down to −12 eV, or −17 for Cr 3d. A shell may have gaps between its marks, so its centre is a mean and needn't be a level. Weight in a distant band can pull a mark far out, and the centre too.", "Densities of states are of both spins, and are converged to about 5%, except beside narrow peaks and in dips. Those at the Fermi level are averaged over about 0.1 eV, so beside a steep edge they take in its tail.", "The rest of the states lies in shells that aren't named, such as most elements' outer s, or in no orbital, as between the atoms. Most metals' empty p shells aren't projected on, so their neighbours' counts and shares take in part of that weight.", "These states are calculated without spin–orbit coupling, which would split Pt 5d.", "The remaining notes are on the crystal's structure and ground state.", "r²SCAN puts the magnetic metals Cr, Fe and Co too low in energy beside many of their compounds, so one that has been made can seem unstable, most of all where that element is among its competing phases.", "r²SCAN can give a metal moments that are too large, or that the real one lacks, and can choose the wrong order."], "structure": {"cell": {"a": 3.916, "c": 15.724}, "sites": [["Cr", "1a", 0, 0, 0], ["Pd", "1b", 0, 0, 0.5], ["Pd", "2g", 0, 0, 0.2485], ["Pt", "1c", 0.5, 0.5, 0], ["Pt", "1d", 0.5, 0.5, 0.5], ["Pt", "2h", 0.5, 0.5, 0.2481], ["Pt", "4i", 0, 0.5, 0.1212], ["Pt", "4i", 0, 0.5, 0.3745]], "relaxed_in": "r²SCAN", "starting_structure": "a calculated one from the Alexandria database"}, "values": {"filled_shells": {"Cr 3d": {"electrons_per_atom": 4.8, "centre_eV": -2.24, "lower_mark_eV": -5.4, "upper_mark_eV": -0.3}, "Pd 4d": {"electrons_per_atom": 9.2, "centre_eV": -2.81, "lower_mark_eV": -5.6, "upper_mark_eV": -0.5}, "Pt 5d": {"electrons_per_atom": 8.9, "centre_eV": -3.4, "lower_mark_eV": -5.9, "upper_mark_eV": -0.7}}, "states_at_the_fermi_level_per_eV_per_atom": 1.66, "mean_states_per_eV_per_atom_in_ranges_from_the_fermi_level": {"−1.5 to 0 eV": 1.33, "−0.3 to 0 eV": 1.65, "0 to 0.3 eV": 1.23, "0 to 1.5 eV": 0.56}, "shares_at_the_fermi_level_percent": {"Pt 5d": 71, "Pd 4d": 19, "Cr 3d": 6, "the rest": 4}, "states_at_the_fermi_level_per_eV_per_atom_of_its_element": {"Cr 3d": 1.47, "Pd 4d": 1.7, "Pt 5d": 1.57}}, "ground_state": {"method": "r²SCAN", "program": "our DFT code", "energy_above_hull_meV_per_atom": 3, "magnetic_order": "antiferromagnetic"}, "notes_on_the_results": {"notes": ["Within 1.5 eV of the Fermi level the density of states, per eV and atom and averaged over about 0.1 eV, is highest (1.69) at −0.10 eV. Within 1.5 eV of the Fermi level it is lowest (0.25) at +0.85 eV."]}, "run_times": {"this_property": ["Our DFT code, r²SCAN single point with density of states (32 atoms, 147 k-points, 720-point k-mesh for the density of states, spin-polarised): 4.7 min on 16 vCPUs (AMD EPYC)."]}}